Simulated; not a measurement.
{"formula": "CaTi4O9", "space_group": "P4/n", "property": "effective masses", "method": {"name": "r²SCAN without spin–orbit coupling or phonons, as the bare bands' conductivity masses, averaged over each edge's carriers at 300 K", "program": "The DFT code and BoltzTraP2 26.3.1", "known_error": "We have no test on bands as narrow as its holes', whose masses depend strongly on the functional, and whose real carriers often hop as small polarons, while in our tests the electrons' masses of 12 semiconductors were 8% off HSE06's."}, "notes": ["A carrier's mass is the harmonic mean over directions.", "The distance to the next band is the least at one k-point, among the states within 0.1 eV of the edge.", "Values are capped at 50 mₑ. A heavier mass is only rough, and the interpolation's noise can make it far too light.", "The remaining notes are on the crystal's structure and ground state.", "In a wide-gap oxide of Ti, V, Nb, Ta, Mo or W, the gap in r²SCAN is typically 0 to 15% below the measured edge of absorption, by our tests."], "caution": "The crystal's structure or ground state is in some doubt; see the notes after the results.", "structure": {"origin_choice": 2, "cell": {"a": 8.44, "c": 4.784}, "sites": [["Ca", "2c", 0.25, 0.25, 0.3318], ["Ti", "8g", 0.0384, 0.657, 0.1445], ["O", "2a", 0.25, 0.75, 0], ["O", "8g", -0.0028, 0.3235, 0.515], ["O", "8g", 0.0434, 0.1452, 0.0067]], "relaxed_in": "r²SCAN", "starting_structure": "a calculated one from the Materials Project"}, "values": {"electron_mass_mₑ": 1.4, "electron_masses_by_direction_mₑ": {"in the ab plane": 0.93, "along c": "over 50"}, "electron_density_of_states_mass_mₑ": 2.8, "effective_density_of_conduction_states_at_300_K_per_cm3": 1.2e+20, "conduction_bottom_at": "Γ", "distance_to_the_next_conduction_band_eV": 0.77, "hole_mass_mₑ": 4.5, "hole_masses_by_direction_mₑ": {"in the ab plane": 3.2, "along c": 28}, "hole_density_of_states_mass_mₑ": 11, "effective_density_of_valence_states_at_300_K_per_cm3": 8.9e+20, "valence_top_at": "Z", "distance_to_the_next_valence_band_eV": 0.0}, "ground_state": {"method": "r²SCAN", "program": "dft", "energy_above_hull_meV_per_atom": 114, "magnetic_order": "none"}, "notes_on_the_results": {"notes": ["Electrons, whose edge lies at Γ: 0.93 mₑ in the ab plane and 69 along c, with a harmonic mean of 1.38. Their density-of-states mass, with all bands and valleys, is 2.82 mₑ. At the edge's own wavevector, the next band lies 1.00 eV higher. Among the states within 0.1 eV of the edge, that vertical distance falls to about 0.77 eV.", "Two bands meet at the valence top.", "The remaining notes are on the crystal's structure and ground state.", "Another structure of this formula, one built by analogy in space group Pmmn, lies 83 meV per atom below the crystal."]}, "run_times": {"this_property": ["r²SCAN single point with band energies, 5 runs (28 atoms, 24 k-points): from 11 s (bands at 30 k-points) to 34 s (bands at 320 k-points) on 16 vCPUs (AMD EPYC), summing to 2.1 min.", "r²SCAN single point with band energies (28 atoms, 24 k-points, bands at 1 k-point): 14 s on 4 vCPUs (AMD EPYC).", "BoltzTraP2, band interpolation and Boltzmann transport (28 atoms, 9 bands, 452 irreducible k-points): 7 s on 4 vCPUs (AMD EPYC).", "Together these used 34 vCPU-minutes."]}}